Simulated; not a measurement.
{"step": "H2* → 2 H*", "covered_by": "acac*, 2 in the cell, or 1.3 a nm²", "abbreviations": {"acac": "acetylacetonate, C5H7O2"}, "face": "Rh(111)", "about": "Part of a network of reactions for the thermal atomic layer deposition of Rh on itself. The slab was cut from the crystal at rev-vdW-DF2's lattice (a = 3.811 Å), and is 6.6 Å thick, with its lowest 50% of atoms held. In rev-vdW-DF2's tests of this slab with Cl, CO and an adatom, a finer k-mesh than the energies' moved an energy of adsorption by up to 0.01 eV (0.6%), a wider cell (where the site was the same) by 0.04 eV (2.1%), and more held layers by 0.06 eV (3.0%), where the percentages are of those energies' mean size. The clean slab has no moment in rev-vdW-DF2, but r²SCAN+rVV10 has a magnetic state that is 3 meV an atom lower, which isn't used.", "method": "Plane-wave PAW DFT in our DFT code. rev-vdW-DF2 made the structures and vibrations, from starts that learned potentials proposed, and r²SCAN+rVV10, optB88-vdW and RPBE are single points on those structures. optB88-vdW is close kin to rev-vdW-DF2, so their agreement shows little. RPBE has no dispersion, so it binds large fragments too weakly, to the slab and to each other. A star marks what is adsorbed. Energies are electronic, with no zero-point energy unless they say so. PET-MAD ran with D3 dispersion. The slab is Rh100, with its lowest 50 atoms held, in a cell of 1.57 nm² by 25 Å, with a dipole correction. Its k-mesh is 2×2 shifted for structures and 3×3 for energies, which are extrapolated from a Gaussian smearing of 0.2 eV. Each energy had a search for lower electronic states. rev-vdW-DF2's also tested for a magnet, and the other methods have spin only where it found one. In a bond or a structure the slab's atoms are marked (s) and the layer's (l), and z is from the slab's highest atom under the layer alone. Atoms count as bonded within 1.22 times the sum of their covalent radii plus 0.1 Å, and hollows of different stacking aren't told apart. Wavenumbers are with the slab held still, so by the reduced mass the stretch of a bond to one of its atoms is too low, by up to about half where that atom is much the lighter. The layer is held still too, so the stretch of a heavy atom's bond to one of its light atoms can be several times too low. The layer's copies are spectators, and whatever the equation names is added to them. Every structure has that same count, which stay whole on the slab but are arranged anew, and its energy is taken against the layer alone, as its own search arranged it, which needn't be the lowest way. What is added can squeeze the spectators into the rest of a small cell, which can cost more than on a wide face at this coverage. Only a metal atom that is added, bare or in a complex, may bond to spectators, and not if one of its ligands is their like. Any other bond to one counts as another species, and so as another step. Whether such a layer would form, or last at a process's temperature, isn't tested here. Each reactant and product is at its lowest found, in a cell of its own with the whole layer. But H2* was sought by landing the free molecule, so a lower form may lie behind a barrier. A path may pass through such a form, and the values still count from the given one.", "the_layer_alone_in_rev-vdW-DF2": {"copies_by_their_bonds": {"C to 1 Rh (×3); O to 1 Rh; O to 2 Rh": 2}}, "search": "The learned potential PET-MAD began 18 scans and 40 guesses with the bonds half made, tried tops in 64 further arrangements of the spectators, and refined the lowest. DFT tried 3 of its lowest paths, and a lower one may exist. Moves between sites, of the spectators too, are taken to be faster than the step.", "known_errors": ["Against 15 barriers of small molecules on Ru, Rh, Ir and NiAl, derived from measurements (three are those of functionals that match molecular beams, one of them RPBE), the mean absolute error was 0.41 eV (46% of the mean size) in rev-vdW-DF2, 0.50 (55%) in r²SCAN+rVV10, 0.35 (39%) in optB88-vdW and 0.16 (18%) in RPBE. On average rev-vdW-DF2 put the 7 from the gas 0.56 eV (77%) too low, the 5 splittings on the surface 0.29 eV (31%) too low and the 3 recombinations 0.28 eV (22%) too high. In rev-vdW-DF2, 29 differences between them of over 0.2 eV (0.87 on average) were 58% off, and 86% had the right sign. So rev-vdW-DF2 missed our pass mark (0.2 eV and 25%, with differences under 50% off and 85% right in sign). RPBE met it. Trends between faces are barely tested. No measured case had a halogen, a precursor or a large ligand, or was on Mo or a silicide.", "That check is of clean faces. Among spectators only two values were checked, water's binding among O on Ru and CO's barrier to burning among O on Rh (with 0.44 of a layer, against the measured 0.5), and the mean absolute error was 0.18 eV (20% of the mean size) in rev-vdW-DF2, 0.33 (37%) in r²SCAN+rVV10, 0.18 (21%) in optB88-vdW and 0.27 (30%) in RPBE. These are too few for a pass.", "A lower arrangement may exist. A fragment that is no step's reactant has seldom had such a start.", "Of 161 random states and tops on covered faces, a search twice as long from another seed found one lower by over 0.1 eV for 29 (18%), by 1.12 eV at most, and only a higher one for 25. It found one for 1 of the 2 that had none.", "In 14 random cases with no spin in the narrower cells, VASP's r²SCAN+rVV10 gave the saddles' heights over their two ends within 0.008 eV of this program's on average (1.0% of their mean size), and 0.04 eV at worst."], "outcome": "The top is a saddle that was converged on DFT's forces, with a negative curvature along its mode. DFT relaxations from its two sides gave the structures before and after it. Those could stop at 0.05 eV/Å, so either may be a shelf and no true minimum.", "top_above_the_reactants_eV": {"covered": {"rev-vdW-DF2": 0.02, "r²SCAN+rVV10": 0.01, "optB88-vdW": 0.04, "RPBE": 0.03, "range": "0.03 eV, of values near zero (0.03 eV without RPBE)"}, "clean": {"rev-vdW-DF2": 0.02, "r²SCAN+rVV10": 0.01, "optB88-vdW": 0.04, "RPBE": 0.03}}, "top_above_the_free_molecule_eV": {"covered": {"rev-vdW-DF2": -0.43, "r²SCAN+rVV10": -0.62, "optB88-vdW": -0.34, "RPBE": -0.14, "range": "0.48 eV, 125% of their mean size (0.28 eV without RPBE)", "signs": "agree"}, "clean": {"rev-vdW-DF2": -0.45, "r²SCAN+rVV10": -0.64, "optB88-vdW": -0.35, "RPBE": -0.19}}, "top_above_the_products_eV": {"covered": {"rev-vdW-DF2": 0.59, "r²SCAN+rVV10": 0.63, "optB88-vdW": 0.56, "RPBE": 0.56, "range": "0.07 eV, 12% of their mean size (0.07 eV without RPBE)"}, "clean": {"rev-vdW-DF2": 0.59, "r²SCAN+rVV10": 0.63, "optB88-vdW": 0.57, "RPBE": 0.55}}, "reaction_energy_eV": {"covered": {"rev-vdW-DF2": -0.57, "r²SCAN+rVV10": -0.61, "optB88-vdW": -0.52, "RPBE": -0.53, "range": "0.09 eV, 16% of their mean size (0.09 eV without RPBE)", "signs": "agree"}, "clean": {"rev-vdW-DF2": -0.57, "r²SCAN+rVV10": -0.62, "optB88-vdW": -0.53, "RPBE": -0.53}}, "rise_of_the_top_from_the_clean_face_eV": {"rev-vdW-DF2": 0.01, "r²SCAN+rVV10": 0.02, "optB88-vdW": 0.01, "RPBE": 0.05, "range": "0.04 eV, of values near zero (0.01 eV without RPBE)", "signs": "too near zero to tell"}, "entrance": "PET-MAD pressed the molecule through the layer onto the slab and lifted it off in several ways, and DFT relaxed only the highest point of the lowest one or two, with the height of its centre held and springs that keep its bonds from stretching far, which can raise it. A point whose layer then moved by over 0.8 Å is passed over, so the easiest way in may be lower. It lay 5.5 Å from the slab, and at -0.03 eV against the free molecule in rev-vdW-DF2. So no clear barrier over the gas was seen, but the potential may hide one further in.", "rates": {"about": "By transition-state theory, at kT/h over the highest in free energy of the top and the two sides, with no tunnelling, diffusion or count of equivalent paths. Where two fragments meet, a constant is per site, and is to be multiplied by both coverages. The adsorbate's atoms vibrate harmonically on a rigid slab, with imaginary modes and those under 50 cm⁻¹ raised to that, which understates the entropy of what is loosely bound. They leave out the layer's own vibrations and the entropy of its arrangements.", "°C": [200, 300, 400], "forward": "In every method its free energy only falls, so it's at the theory's ceiling of kT/h, about 1e13 per s.", "backward": {"rev-vdW-DF2_zero_point_change_to_the_top_eV": -0.03, "rev-vdW-DF2_prefactor_over_the_top_at_300_°C_per_s": "8.8e+13", "log10_rate_constant_per_s": {"rev-vdW-DF2": [7.3, 8.5, 9.4], "r²SCAN+rVV10": [6.8, 8.2, 9.1], "optB88-vdW": [7.9, 9.0, 9.9], "RPBE": [7.7, 8.9, 9.7], "range": [1.1, 0.8, 0.8], "range_without_RPBE": [1.1, 0.8, 0.8]}}, "from_the_gas": {"about": "Of an ideal gas that is trapped at every collision, and then either leaves or takes this step, on 15 sites a nm². It assumes a free way to where the path begins, which may be a ready hole in the layer, so the real chance may be orders of magnitude lower.", "collisions_per_site_and_s_at_10_Pa": [57000.0, 52000.0, 48000.0], "log10_chance_per_collision_if_the_way_in_is_free": {"rev-vdW-DF2": [0.0, 0.0, 0.0], "r²SCAN+rVV10": [0.0, 0.0, 0.0], "optB88-vdW": [0.0, 0.0, 0.0], "RPBE": [-0.3, -0.3, -0.4], "range": [0.3, 0.3, 0.4], "range_without_RPBE": [0.0, 0.0, 0.0]}}}, "in_rev-vdW-DF2": {"apart": {"H2*": "H to 1 Rh (×2)", "H*": "H to 3 Rh"}, "along_the_path": {"before": {"eV_against_the_top_on_the_structures_mesh": -0.02, "parting_H1–H2_Å": 0.94, "bonded": "H to 1 Rh (×2)"}, "top": {"eV_against_the_top_on_the_structures_mesh": 0.0, "parting_H1–H2_Å": 1.18, "bonded": "H to 1 Rh (×2)"}, "after": {"eV_against_the_top_on_the_structures_mesh": -0.58, "parting_H1–H2_Å": 3.17, "bonded": "H to 3 Rh (×2)"}}, "at_the_top": {"bonds_to_the_slab_Å": {"H1–Rh(s)": [1.6], "H2–Rh(s)": [1.6]}, "bader_charge_e": -0.0, "bader_charges_e": {"H1": -0.0, "H2": 0.0}, "work_function_eV": {"the_layer_alone": 4.63, "with_it": 4.58}, "wavenumbers_cm-1": "704i 148 175 317 1942 1973", "to_the_nearest_spectators_Å": ["H2–O(l) 2.97", "H2–H(l) 3.48"], "structure_Å": "H1 0.00 0.00 1.43; H2 1.12 -0.36 1.43; Rh(s) 0.57 -0.17 -0.06; O(l) 1.67 2.52 1.89; H(l) 3.12 -2.79 2.93"}}, "notes": ["Some of the clean face's values are from a cell of another width."], "doubts": ["Some of these results are doubtful; see the notes after them."], "notes_on_the_results": {"doubts": ["On PET-MAD 17 of 56 starts of H2* broke up, so it may split where it reaches the slab, as most of those starts put it in a ready hole in the layer. Its state is only the lowest that stayed whole.", "On PET-MAD 30 of 40 starts of H2* on the clean face broke up, so it may split as it lands. Its state is only the lowest that stayed whole."]}, "run_times": ["a search for a fragment's layers with the learned potential PET-MAD (226 atoms): 5,466 s on 16 vCPUs (AMD EPYC).", "anneals by molecular dynamics, and relaxations with a learned potential, and not DFT (128 atoms): 128 s on one shared H100.", "relaxations with a learned potential, and not DFT (128 atoms): 2 s on one shared H100.", "rev-vdW-DF2 relaxation of a slab in our DFT code, 4 runs (128 atoms): 183 to 239 s each on 16 vCPUs (AMD EPYC).", "rev-vdW-DF2 single point on a slab in our DFT code, with a search for lower electronic states, 4 runs (128 to 130 atoms): 55 to 2,041 s each on 16 vCPUs (AMD EPYC, Intel Xeon).", "a search for a fragment's poses with the learned potential PET-MAD (102 atoms): 311 s on 16 vCPUs (AMD EPYC).", "a search for a step's saddles with the learned potential PET-MAD, 2 runs (102 to 130 atoms): 1,253 to 2,037 s each on 16 vCPUs (AMD EPYC).", "a search for a fragment's poses among spectators with the learned potential PET-MAD (130 atoms): 1,231 s on 16 vCPUs (AMD EPYC).", "rev-vdW-DF2 search for a saddle and its ends in our DFT code, with the learned potential PET-MAD choosing the steps (130 atoms): 1,572 s on 16 vCPUs (AMD EPYC).", "r²SCAN+rVV10 single point on a slab in our DFT code, with a search for lower electronic states, 2 runs (128 to 130 atoms): 367 to 434 s each on 16 vCPUs (AMD EPYC).", "optB88-vdW single point on a slab in our DFT code, with a search for lower electronic states, 2 runs (128 to 130 atoms): 114 to 144 s each on 16 vCPUs (AMD EPYC, Intel Xeon).", "RPBE single point on a slab in our DFT code, with a search for lower electronic states, 2 runs (128 to 130 atoms): 96 to 132 s each on 16 vCPUs (AMD EPYC, Intel Xeon).", "rev-vdW-DF2 force constants of an adsorbate by finite differences in our DFT code (130 atoms): 359 s on 16 vCPUs (AMD EPYC)."]}